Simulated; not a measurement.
{"formula": "MnGaMoO6", "space_group": "P4_2nm", "property": "relaxed structure and formation energy", "method": {"name": "r²SCAN+U (U = 1.7 eV on Mn and 2.7 eV on Mo)", "program": "dft", "known_error": "On oxides and halides with a U in our tests, it missed measured formation enthalpies by 0.03 eV per atom and volumes by 1% on average. Its competing phases and elements may have used any of our builds. Put on one zero, their energies agreed within 0.13 meV per atom in nine of ten, but about one magnetic run in fifty ended in another state."}, "notes": ["A learned potential took the relaxation's first steps, and DFT finished it. No distortion of lower symmetry was looked for, except any that an order of spins or orbitals brings, so the crystal may be unstable against one.", "The hull is built from a list of measured and predicted phases of these elements, in the same method. Most of those were relaxed by a learned potential and then loosely by DFT, which in a few left the potential's cell as it was.", "The energies of the metals with a U, and of O₂, F₂ and Cl₂, each have a shift that is fitted to measured formation enthalpies.", "A label such as O1 counts that element's sites, in the structure's order.", "The formation energy is relative to Mn's fitted energy, α-Ga, Mo's fitted energy and O₂'s fitted energy.", "Our list of phases has no other structure of this formula, so none was compared.", "The gap in r²SCAN+U may be too narrow, but a U on Mo or W can also open a gap in a crystal that is really a metal.", "r²SCAN+U can choose the wrong magnetic order, or give one to a crystal that really has none."], "caution": "Some of these results are doubtful; see the notes after them.", "values": {"formation_energy_eV_per_atom": -1.983, "energy_above_hull_meV_per_atom": 39, "band_gap_eV": 0.98, "gap_is_direct": true, "least_direct_gap_eV": 0.98, "density_g_per_cm3": 5.76, "volume_Å3_per_atom": 10.14, "magnetic_order": "ferromagnetic", "kind_of_order_is_decided_in_this_method": true, "net_moment_μB_per_formula_unit": 4.0, "dimensions_of_bonding": 3, "is_polar": true, "nearest_neighbours_Å": {"Mn–O": 1.9, "Mo–O": 1.94, "Ga–O": 1.96}, "neighbours": {"Mn": "6 O (2 at 1.90, 2 at 1.91 and 2 at 1.93 Å) [MnO₆ octahedron, angles 80 to 99°]", "Ga": "6 O (4 at 1.96 and 2 at 1.98 Å) [GaO₆ octahedron, angles 78 to 100°]", "Mo": "6 O (2 at 1.94, 2 at 1.96 and 2 at 1.97 Å) [MoO₆ octahedron, angles 77 to 101°]", "O1": "1 Mn at 1.90 Å, 1 Mo at 1.96 Å and 1 Ga at 1.96 Å", "O2": "1 Mn at 1.93 Å, 1 Mo at 1.94 Å and 1 Ga at 1.98 Å", "O3": "1 Mn at 1.91 Å, 1 Ga at 1.96 Å and 1 Mo at 1.97 Å"}, "shortest_distances_of_other_pairs_Å": {"Mn–Mo": 2.99, "Ga–Mo": 2.99, "Mn–Ga": 3.0}, "lowest_mixture_of_other_formulas": [{"formula": "MnMoO4", "space_group": "P2/c", "share_of_atoms": 0.333, "formation_energy_eV_per_atom": -2.067, "structure_is_from": "the Materials Project"}, {"formula": "Ga2Mo3O12", "space_group": "Pbcn", "share_of_atoms": 0.315, "formation_energy_eV_per_atom": -1.983, "structure_is_by_analogy": true}, {"formula": "Ga2O3", "space_group": "C2/m", "share_of_atoms": 0.185, "formation_energy_eV_per_atom": -2.176, "structure_is_from": "the Materials Project"}, {"formula": "MnO2", "space_group": "P4_2/mnm", "share_of_atoms": 0.167, "formation_energy_eV_per_atom": -1.836, "structure_is_from": "the Materials Project"}], "energy_above_that_mixture_meV_per_atom": 39}, "structure": {"cell": {"a": 4.508, "c": 8.978}, "sites": [["Mn", "2a", 0, 0, 0], ["Ga", "2a", 0, 0, 0.334], ["Mo", "2a", 0, 0, 0.6672], ["O", "4c", 0.1918, 0.1918, 0.8383], ["O", "4c", 0.1959, 0.1959, 0.1632], ["O", "4c", 0.2002, 0.2002, 0.4995]], "relaxed_in": "r²SCAN+U (U = 1.7 eV on Mn and 2.7 eV on Mo)", "before_relaxation": {"source": "a calculated one from the Alexandria database", "space_group": "P4_2nm", "cell": {"a": 4.585, "c": 9.126}, "sites": [["Mn", "2a", 0, 0, 0], ["Ga", "2a", 0, 0, 0.3336], ["Mo", "2a", 0, 0, 0.6668], ["O", "4c", 0.1919, 0.1919, 0.8373], ["O", "4c", 0.1949, 0.1949, 0.164], ["O", "4c", 0.1988, 0.1988, 0.4992]]}}, "notes_on_the_results": {"notes": ["Through its 6 O, Mn shares edges with 1 Ga and 1 Mo, and corners with 4 Ga and 4 Mo. Through its 6 O, Ga shares edges with 1 Mn and 1 Mo, and corners with 4 Mn and 4 Mo. Through its 6 O, Mo shares edges with 1 Mn and 1 Ga, and corners with 4 Mn and 4 Ga.", "The MnMoO₄ in the mixture lies 17 meV per atom below a measured form, which is in space group C2/m (COD 1527061).", "The gap depends on the magnetic order: on the k-points of the final runs in r²SCAN+U, an order with opposed spins at +1.6 meV per Mn or Mo atom has a gap about 0.5 eV wider than the given order's.", "Occupations of the d shells' natural orbitals, out of 1 for each spin, with U = 1.7 eV on Mn and 2.7 eV on Mo: Mn, majority 0.99 × 3, 0.54, 0.48 and minority 0.31, 0.29, 0.12 × 2, 0.08; Mo, majority 0.93, 0.41, 0.38, 0.36 × 2 and minority 0.37 × 2, 0.29, 0.28, 0.15.", "The electrons with a U may settle in several states, and this is the lowest that a search found in this cell.", "The band gap is direct, at a point near k = (0.5, 0.32, 0.5). Both edges of the gap belong to the majority spin. Here k is in the reciprocal axes of the conventional cell."]}, "run_times": {"relaxation_and_ground_state": ["The learned potential PET-OMat, first guess at the structure, which DFT may not use (18 atoms): 15 s on 4 vCPUs (AMD EPYC).", "r²SCAN+U single point, 15 runs: from 11 s (18 atoms, 75 k-points, light settings) to 28 s (36 atoms, 32 k-points, spin-polarised, light settings) on 4 vCPUs (AMD EPYC), summing to 4.8 min.", "r²SCAN+U single point, 12 runs (spin-polarised): from 9 s (36 atoms, 32 k-points, light settings) to 2.3 min (72 atoms, 64 k-points, light settings) on 16 vCPUs (AMD EPYC), summing to 6.8 min.", "r²SCAN+U search for the lowest filling of the orbitals, 2 runs (18 atoms, 18 k-points, spin-polarised, light settings): 16 to 43 s each on 4 vCPUs (AMD EPYC).", "r²SCAN+U relaxation, 3 runs (spin-polarised): from 17 s (18 atoms, 75 k-points, 6 steps) to 58 s (36 atoms, 128 k-points, 4 steps) on 16 vCPUs (AMD EPYC), summing to 1.8 min.", "r²SCAN+U single point with band energies, 2 runs (18 atoms, 256 k-points, spin-polarised): 13 s (bands at 9 k-points) and 23 s (bands at 75 k-points) on 16 vCPUs (AMD EPYC).", "Together these used 2.9 vCPU-hours."]}}